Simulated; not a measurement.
{"formula": "YAl2CmO6", "space_group": "Imm2", "property": "refractive index and optical absorption", "method": {"name": "r²SCAN by independent particles, moved to HSE06's gap, without excitons, local fields, phonons or spin–orbit coupling", "program": "dft", "known_error": "We have no test on magnets, and in our tests on 54 other crystals with direct gaps over 1.2 eV, it missed the refractive index measured below the gap by 3% on average."}, "notes": ["In a magnet one shift for all transitions is crude, and those within an ion's own shell, which colour many such crystals, are missing. If p, d or f levels of Cm form a band edge, spin–orbit coupling mixes them, which can brighten a weak or forbidden transition, though not one that parity forbids, and can shrink the spread between polarisations. r²SCAN misplaces the f levels of Cm, so the transitions from or to them are unreliable.", "Spin–orbit coupling, which is left out, narrows the band gap by an estimated 0.44 eV, and may move the onsets by as much.", "The onsets share the error of HSE06's gap. We have no test on such magnets, and in our tests on four magnetic dioxides of actinides HSE06 missed the measured gap by 0.3 eV on average.", "The remaining notes are on the crystal's structure and ground state.", "Nearly all the compounds of Cm from which the hull is built are copies of like elements' compounds, so a missing competing phase is likelier than usual.", "The gap in r²SCAN is typically 20 to 30% too narrow, by our tests.", "With spin–orbit coupling a gap in r²SCAN is usually too narrow, so it needn't be nearer the real one than the gap without.", "r²SCAN can choose the wrong magnetic order, or give one to a crystal that really has none."], "caution": "The crystal's structure or ground state is in some doubt; see the notes after the results.", "values": {"refractive_index_at_long_wavelengths": 1.98, "electronic_permittivity": 3.93, "refractive_index_at_589_nm": 2.01, "refractive_index_at_589_nm_by_polarisation": {"along a": 2.01, "along b": 1.99, "along c": 2.03}, "birefringence_at_long_wavelengths": 0.045, "birefringence_at_589_nm": 0.047, "abbe_number": 53, "onset_of_direct_absorption_at_1_per_μm_eV": 5.49, "onset_above_band_gap_eV": 0.44, "onset_of_direct_absorption_at_10_per_μm_eV": 6.49, "direct_absorption_at_589_nm_per_μm": 0, "efficiency_of_an_ideal_solar_cell_0.5_μm_thick_by_direct_absorption_percent": 0.0}, "structure": {"cell": {"a": 5.25, "b": 7.456, "c": 5.293}, "sites": [["Y", "2a", 0, 0, 0], ["Al", "4d", 0, 0.2504, 0.487], ["Cm", "2b", 0, 0.5, 0.98], ["O", "2a", 0, 0, 0.5722], ["O", "2b", 0, 0.5, 0.416], ["O", "8e", 0.2452, 0.2074, 0.2317]], "relaxed_in": "r²SCAN", "starting_structure": "a guess, made by putting other elements into another crystal's structure, with its cell estimated from like compounds, by learned potentials and a fit to DFT's volumes"}, "ground_state": {"method": "r²SCAN", "program": "dft", "energy_above_hull_meV_per_atom": 19, "magnetic_order": "ferromagnetic", "kind_of_order_is_decided_in_this_method": false}, "notes_on_the_results": {"notes": ["Every transition is moved up by 1.30 eV, which makes the least direct gap 5.04 eV, as in HSE06. That is also its band gap.", "The transition across r²SCAN's least direct gap, at Γ, is forbidden or nearly so: its Kane energy 2|p|²/m is under 0.01 eV. The first transition at that point whose mean Kane energy is 1 eV or more lies 0.41 eV higher.", "Direct absorption that is under 1 per μm, but can still matter in a thick piece, begins at the least direct gap of 5.04 eV.", "Some polarisation reaches 1 per μm at 5.45 eV, and at 6.23 eV all of them do, a spread of 0.78 eV. By axis, it is first reached at 5.45 eV along a, 6.23 eV along b and 5.48 eV along c.", "Up to 12 eV, the mean ε₂, smoothed by 0.1 eV, has a peak of 6.0 at 9.3 eV.", "The remaining notes are on the crystal's structure and ground state.", "The magnetic order is undecided, since the lowest states are too close to rank with confidence.", "The gap depends on the order: in r²SCAN and on the same k-points, another state, with opposed spins and no net moment, has a gap that is 0.42 eV wider."]}, "run_times": {"this_property": ["HSE06 single point with band energies (10 atoms, 48 k-points, bands at 3 k-points, spin-polarised): 61 s on 16 vCPUs (Intel Xeon).", "r²SCAN single point with independent-particle optics, 2 runs (10 atoms, 384 k-points, spin-polarised): 1.8 min (1 k-point for the optics, 34 empty bands) and 9.2 min (43 empty bands, k·p interpolation between the k-points) on 4 vCPUs (Intel Xeon).", "Together these used 60 vCPU-minutes."]}}